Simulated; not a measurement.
{"formula": "ThAl4C4", "space_group": "I4/m", "property": "Seebeck coefficient against doping and temperature", "of": {"carriers": "holes"}, "method": {"name": "Boltzmann equation at a constant relaxation time, on r²SCAN's bands with spin–orbit coupling", "program": "The DFT code and BoltzTraP2 26.3.1", "known_error": "In our tests on six undoped semimetals at 300 K, it had the wrong sign in four, and missed the measured coefficients by 9 to 177 μV/K. In later tests with the DFT code on ScAs and WSi₂, whose bands overlap by over 1 eV, it had the right signs, and missed their small coefficients by up to 7 μV/K. In our tests on 18 doped crystals with gaps under 1 eV in r²SCAN, it missed 76 measured coefficients by 24 μV/K in the median, and nine in ten by under 100."}, "notes": ["BoltzTraP2 interpolated the bands from 307 k-points that symmetry leaves distinct, and misses further points near the edges by about 1 meV.", "The undoped values hang on the gap, and the coefficient above all on the assumption that electrons and holes have the same relaxation time.", "Each mass is that of one parabolic band with as many holes and the same conductivity or Seebeck coefficient. Those are of the holes alone, and count the undoped crystal's own among them.", "The values without an axis are for grains of all orientations side by side.", "While one sign of carrier conducts, the coefficient depends on how the relaxation time changes with energy, and not on its length. The second set of values has scattering in proportion to the density of states, which in doped crystals missed measurements by more, nearly always falling short, and sometimes had the wrong sign.", "Doping only moves the Fermi level in the static crystal's bands, which is crude at 10²¹ per cm³. Phonon drag and polarons are left out, and whether the crystal can be so doped or so heated isn't calculated."], "caution": "Some of these results are doubtful; see the notes after them.", "values": {"net_doping_per_cm3": [1e+18, 1e+19, 1e+20, 1e+21], "seebeck_coefficient_microvolt_per_K": {"300 K": [-86, 233, 173, 67], "600 K": [-86, -49, 184, 122], "900 K": [-56, -46, 58, 159]}, "seebeck_coefficient_with_scattering_by_density_of_states_microvolt_per_K": {"300 K": [-17, 152, 78, 35], "600 K": [-117, -95, 71, 70], "900 K": [-129, -124, -65, 86]}, "seebeck_coefficient_by_axis_microvolt_per_K": {"a": {"300 K": [3, 259, 178, 67], "600 K": [5, 44, 220, 120], "900 K": [34, 44, 137, 157]}, "c": {"300 K": [-247, 150, 155, 66], "600 K": [-220, -201, 66, 132], "900 K": [-181, -176, -105, 167]}}, "conductivity_over_relaxation_time_1e18_per_ohm_m_s": {"300 K": [0.19, 0.31, 2.4, 23], "600 K": [2.1, 2.0, 2.9, 22], "900 K": [5.9, 5.8, 5.8, 22]}, "conductivity_over_relaxation_time_by_axis_1e18_per_ohm_m_s": {"a": {"300 K": [0.18, 0.36, 2.9, 29], "600 K": [1.9, 1.9, 3.3, 28], "900 K": [5.2, 5.2, 5.8, 27]}, "c": {"300 K": [0.2, 0.22, 1.6, 11], "600 K": [2.5, 2.3, 2.0, 12], "900 K": [7.4, 7.2, 5.7, 13]}}, "undoped_seebeck_coefficient_microvolt_per_K": {"300 K": -152, "600 K": -90, "900 K": -57}, "undoped_seebeck_coefficient_with_scattering_by_density_of_states_microvolt_per_K": {"300 K": -69, "600 K": -120, "900 K": -130}, "undoped_seebeck_coefficient_by_axis_microvolt_per_K": {"a": {"300 K": -67, "600 K": 0, "900 K": 32}, "c": {"300 K": -291, "600 K": -222, "900 K": -181}}, "undoped_conductivity_over_relaxation_time_1e18_per_ohm_m_s": {"300 K": 0.2, "600 K": 2.1, "900 K": 5.9}, "undoped_conductivity_over_relaxation_time_by_axis_1e18_per_ohm_m_s": {"a": {"300 K": 0.19, "600 K": 1.9, "900 K": 5.2}, "c": {"300 K": 0.23, "600 K": 2.5, "900 K": 7.4}}, "undoped_carriers_of_each_sign_per_cm3": {"300 K": 2.4e+18, "600 K": 2.9e+19, "900 K": 8.9e+19}, "fermi_level_below_the_valence_band_top_eV": {"300 K": [-0.05, -0.02, 0.06, 0.21], "600 K": [-0.06, -0.05, 0.02, 0.2], "900 K": [-0.07, -0.07, -0.03, 0.17]}, "conductivity_mass_in_electron_masses": {"300 K": [1.0, 1.0, 1.2, 1.2], "600 K": [1.2, 1.2, 1.2, 1.3], "900 K": [1.2, 1.2, 1.2, 1.3]}, "seebeck_mass_in_electron_masses": {"300 K": [1.2, 1.2, 1.6, 2.3], "600 K": [1.9, 1.9, 2.0, 2.3], "900 K": [2.2, 2.2, 2.2, 2.4]}, "highest_power_factor_over_relaxation_time_1e10_W_per_m_K2_s": {"300 K": 11, "600 K": 34, "900 K": 56}, "doping_at_that_power_factor_per_cm3": {"300 K": 6e+20, "600 K": 1e+21, "900 K": 1e+21}, "seebeck_coefficient_at_that_power_factor_microvolt_per_K": {"300 K": 88, "600 K": 122, "900 K": 159}, "with_a_coefficient_of_at_least_100_microvolt_per_K": {"highest_power_factor_over_relaxation_time_1e10_W_per_m_K2_s": {"300 K": 10}, "doping_at_that_power_factor_per_cm3": {"300 K": 4e+20}, "seebeck_coefficient_at_that_power_factor_microvolt_per_K": {"300 K": 101}}, "gap_of_these_bands_eV": 0.13}, "structure": {"cell": {"a": 8.223, "c": 3.333}, "sites": [["Th", "2a", 0, 0, 0], ["Al", "8h", 0.1798, 0.3584, 0], ["C", "8h", 0.2475, 0.5892, 0]], "relaxed_in": "r²SCAN", "starting_structure": "a calculated one from the Materials Project"}, "ground_state": {"method": "r²SCAN", "program": "dft", "energy_above_hull_meV_per_atom": 0, "magnetic_order": "none"}, "notes_on_the_results": {"notes": ["The undoped crystal's own electrons and holes change the coefficient by 10 μV/K or more up to 10¹⁹ per cm³ at 300 K, up to 10²⁰ at 600 K and up to 10²⁰ at 900 K, and the second set's often at heavier doping and lower temperature too. Those values, of which some even have their sign reversed, hang on the gap, and on giving electrons and holes the same relaxation time. r²SCAN usually makes a gap too narrow. HSE06 gives these bands a gap of 0.35 eV.", "The bands have a gap of 0.13 eV, against a gap of 0.18 eV without spin–orbit coupling. A narrow gap or an overlap can change much with the method, and these results with it. r²SCAN puts empty f bands too low and filled ones too high, so these results would be unreliable if the narrow f bands of Th lay near a band edge, which this calculation doesn't tell.", "Within 0.3 eV of their top, the valence bands have maxima at Γ (one valley) and at Γ (one valley, 0.07 eV lower).", "The highest power factor is sought among the dopings of 10¹⁷ to 10²¹ per cm³ that give the coefficient the carriers' own sign, and leave the Fermi level within 0.5 eV of the gap. At 600 and 900 K it is still rising at one of those limits. At 300 K its coefficient is under 100 μV/K in size, so the carriers' own conduction of heat would leave a poor thermoelectric.", "The remaining notes are on the crystal's structure and ground state.", "In r²SCAN, a gap as narrow as this crystal's is often half the real one, or less."]}, "run_times": {"this_property": ["r²SCAN+SOC single point with band energies, 3 runs (9 atoms, 160 k-points): from 10 s (bands at 56 k-points) to 13 s (bands at 140 k-points) on 16 vCPUs (AMD EPYC), summing to 33 s.", "BoltzTraP2, band interpolation and Boltzmann transport (9 atoms, 6 bands, 307 irreducible k-points): 6 s on 4 vCPUs (Intel Xeon).", "BoltzTraP2, band interpolation and search for valleys (9 atoms, 6 bands, 307 irreducible k-points): 4 s on 4 vCPUs (Intel Xeon).", "Together these used 9.5 vCPU-minutes."]}}